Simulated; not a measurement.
{"formula": "Zr2MnGa2", "space_group": "P4/mbm", "property": "orbital make-up of the electronic states", "method": {"name": "r²SCAN, with Löwdin's projections of the states", "program": "our DFT code", "known_error": "In our tests on 61 crystals, our DFT code and VASP agreed within 0.05 eV on a centre and 1 point on a share nine times in ten, but another choice of orbitals often changes a share by 10 to 60% of itself, and typically moves a centre by 0.1 eV, or by 0.3 for an early metal's d and 0.7 for a metal's p."}, "notes": ["Our DFT code projects the states on free atoms' orbitals, made orthogonal by Löwdin's method, and our own script averages over energy, so counts and shares are approximate.", "A shell's centre is the mean energy of the middle 80% of its filled states, over all its element's atoms, and its marks are the means around their 10% and 90% points. Its count includes its share of the bonds, so a formally empty shell has one too.", "Energies are from the Fermi level, and states are counted down to −12 eV, or −17 for Zr 4d, Ga 4s and Ga 4p. A shell may have gaps between its marks, so its centre is a mean and needn't be a level. Weight in a distant band can pull a mark far out, and the centre too.", "Densities of states are of both spins, and are converged to about 5%, except beside narrow peaks and in dips. Those at the Fermi level are averaged over about 0.1 eV, so beside a steep edge they take in its tail.", "The rest of the states lies in shells that aren't named, such as most elements' outer s, or in no orbital, as between the atoms. Most metals' empty p shells aren't projected on, so their neighbours' counts and shares take in part of that weight.", "The remaining notes are on the crystal's structure and ground state.", "r²SCAN can give a metal moments that are too large, or that the real one lacks, and can choose the wrong order."], "caution": "The crystal's structure or ground state is in some doubt; see the notes after the results.", "values": {"filled_shells": {"Zr 4d": {"electrons_per_atom": 3.1, "centre_eV": -1.84, "lower_mark_eV": -5.3, "upper_mark_eV": -0.3}, "Mn 3d": {"electrons_per_atom": 5.4, "centre_eV": -3.15, "lower_mark_eV": -3.9, "upper_mark_eV": -1.2}, "Ga 4s": {"electrons_per_atom": 1.1, "centre_eV": -6.87, "lower_mark_eV": -8.7, "upper_mark_eV": -3.4}, "Ga 4p": {"electrons_per_atom": 2.5, "centre_eV": -2.56, "lower_mark_eV": -5.9, "upper_mark_eV": -0.9}}, "states_at_the_fermi_level_per_eV_per_atom": 0.87, "mean_states_per_eV_per_atom_in_ranges_from_the_fermi_level": {"−1.5 to 0 eV": 0.71, "−0.3 to 0 eV": 0.69, "0 to 0.3 eV": 0.89, "0 to 1.5 eV": 0.63}, "shares_at_the_fermi_level_percent": {"Zr 4d": 58, "Mn 3d": 25, "Ga 4p": 10, "Ga 4s": 1, "the rest": 5}, "states_at_the_fermi_level_per_eV_per_atom_of_its_element": {"Zr 4d": 1.27, "Mn 3d": 1.08, "Ga 4s": 0.013, "Ga 4p": 0.23}}, "structure": {"cell": {"a": 6.775, "c": 4.013}, "sites": [["Zr", "4g", 0.1725, 0.6725, 0], ["Mn", "2b", 0, 0, 0.5], ["Ga", "4h", 0.3688, 0.8688, 0.5]], "relaxed_in": "r²SCAN", "starting_structure": "a calculated one from the Alexandria database"}, "ground_state": {"method": "r²SCAN", "program": "our DFT code", "energy_above_hull_meV_per_atom": 36, "magnetic_order": "antiferromagnetic", "kind_of_order_is_decided_in_this_method": false}, "notes_on_the_results": {"notes": ["Within 1.5 eV of the Fermi level the density of states, per eV and atom and averaged over about 0.1 eV, is highest (1.08) at −1.15 eV. It stays above half of that from −2.23 to −0.73 eV, which reaches beyond those 1.5 eV. Within 1.5 eV of the Fermi level it is lowest (0.34) at +0.90 eV.", "The remaining notes are on the crystal's structure and ground state.", "The magnetic order is undecided, since the lowest states are too close to rank with confidence.", "In its magnetic order, a distortion strains the crystal by up to 0.4%, which is averaged out in the structure that is given."]}, "run_times": {"this_property": ["Our DFT code, r²SCAN single point with density of states (20 atoms, 144 k-points, 784-point k-mesh for the density of states, spin-polarised): 6.6 min on 16 vCPUs (Intel Xeon)."]}}